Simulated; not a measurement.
{"formula": "MnZn3", "space_group": "P6_3/mmc", "property": "plasma frequency and Fermi velocity", "method": {"name": "r²SCAN", "program": "The DFT code and BoltzTraP2 26.3.1", "known_error": "In our tests on 28 metals, its plasma frequencies missed the measured ones by 13% in the median and were mostly too high, most of all in the magnets Fe and FeSn, at 1.7 and 2.6 times the measured."}, "notes": ["BoltzTraP2 interpolated the bands from 363 irreducible k-points. The sums over the Fermi surface are at 300 K, without spin–orbit coupling. The plasma frequency is Drude's, unscreened. All electrons are taken to have one mean free path λ, which isn't calculated. Correlations that make electrons heavier are left out.", "These are the figures of the magnetic order that is given, and can change much with that order.", "The remaining notes are on the crystal's structure and ground state.", "r²SCAN can give a metal moments that are too large, or that the real one lacks, and can choose the wrong order."], "values": {"plasma_frequency_eV": 6.89, "rms_fermi_velocity_1e5_m_per_s": 7.99, "resistivity_times_mean_free_path_1e-16_ohm_m2": 9.77, "lowest_plasma_frequency_eV": 6.8, "highest_plasma_frequency_eV": 7.08, "resistivity_times_mean_free_path_along_best_axis_1e-16_ohm_m2": 8.81, "resistivity_times_mean_free_path_along_worst_axis_1e-16_ohm_m2": 10.3, "spin_polarisation_of_current_percent": 51}, "structure": {"cell": {"a": 5.474, "c": 4.309}, "sites": [["Mn", "2c", "1/3", "2/3", 0.25], ["Zn", "6h", 0.8331, 0.6662, 0.25]], "relaxed_in": "r²SCAN", "starting_structure": "a calculated one from the Open Quantum Materials Database"}, "ground_state": {"method": "r²SCAN", "program": "dft", "energy_above_hull_meV_per_atom": 0, "magnetic_order": "ferromagnetic"}, "notes_on_the_results": {"notes": ["The plasma frequency is 6.80 eV in the ab plane and 7.08 along c, with a root mean square of 6.89.", "The resistivity times λ is 10.3 × 10⁻¹⁶ Ω m² in the ab plane and 8.81 along c, with a harmonic mean of 9.77.", "The mean plasma frequency is 6.00 eV for the majority spin and 3.40 eV for the minority spin, which add in squares. In these sums the two spins have 0.13 and 0.27 states per eV and atom, with root-mean-square velocities of 12.1 and 4.81 × 10⁵ m/s. With one relaxation time, the current's spin polarisation is 51%, in favour of the majority spin."]}, "run_times": {"this_property": ["r²SCAN single point with band energies, 5 runs (8 atoms, 972 k-points, spin-polarised): from 14 s (bands at 72 k-points) to 21 s (bands at 320 k-points) on 16 vCPUs (AMD EPYC), summing to 86 s.", "BoltzTraP2, band interpolation and Boltzmann transport, 3 runs (8 atoms, 10 bands): from 14 s (152 irreducible k-points) to 18 s (72 irreducible k-points) on 4 vCPUs (AMD EPYC), summing to 49 s.", "Together these used 26 vCPU-minutes."]}}